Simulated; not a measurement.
{"step": "C–H → bare C + H on a nearby anion", "site": "a dangling bond on C, backed by three Si", "place": "0.8 Å into the 4H-SiC from interface 2, the C face, (000-1), of 4H-SiC under SiO₂", "stack": "SiO₂ on the polar faces of 4H-SiC", "series": ["the step X–H → bare X + H on a nearby anion (X is the site's own atom), at the dangling bonds in a stack of SiO₂ on the polar faces of 4H-SiC"], "model": "The clean cell has 282 atoms and is 11.1 × 11.1 Å in the plane. It repeats 15 Å of 4H-SiC and 11 Å of amorphous SiO₂, with no vacuum. In the plane the 4H-SiC has r²SCAN's lattice constant (a = 3.078 Å). The film is one small, fully bonded network of about 2.2 g/cm³, which stands in for the glass. Interface 1 has 11 Si–O bonds to the film, with one C adatom on three Si. Interface 2 has eight C–Si and three C–O bonds to the film. The cell is one of 48 networks that were annealed by switching bonds under a model of springs, with eight H atoms on chosen sorts of site. The learned potential PET-MAD relaxed the lowest, and r²SCAN chose among eight for a low energy, a clean gap, a small field in the channel and a usual density. The cell was aged until 47 anneals and pushes with PET-MAD proposed nothing that r²SCAN put 0.01 eV lower. r²SCAN then relaxed its atoms and its period. A real interface has many local structures, and this is only one.", "method": "Plane-wave PAW DFT in our DFT code, with waves that fade out about a cutoff of 510 eV and end at 561, the one k-point (¼, ¼, ¼) and 0.01 eV of Gaussian smearing. A model of springs sketched routes for this step, with its possible partners and the sides from which they meet. A learned potential followed those, and proposed 3 routes. The meta-GGA r²SCAN took a single point at each one's top, and relaxed the ends of each, with all atoms free in a fixed lattice. It ran a climbing-image nudged elastic band of five inner images on 2 of them, and the one with about the lowest top is given, with a preference for the named bonds and for low ends. The screened hybrid HSE06 then relaxed that route's ends and band again. The values in the double range-separated hybrid HISS are single points on HSE06's structures. The values in the GGA RPBE are single points on r²SCAN's structures. The periodic images of each stage's fitted dipole are removed by this study's own model of layered dielectrics. Every functional's start, top and end were solved with a search for lower electronic states. This is one step at one site of one model, and another mechanism can be lower. The energies have no vibrations, tunnelling or temperature.", "known_errors": "Against 10 measured activation energies of H₂'s reaction with dangling bonds and of the H's loss, with zero-point terms, HSE06 was 0.35 eV off on average (16% of their size). That missed our marks, but beat predicting no change between like cases. The others' mean misses were: HISS 0.36 eV (17%), r²SCAN 0.39 eV (18%). At the Si and Ge of a channel, its barriers counted from H₂ in the gas were on average 0.33 eV too low (21%), and its energies to free an H atom 0.48 eV too high (18%). Some of the measured barriers count from H₂ dissolved in the oxide, which could move that first error by 0.1 eV (6%) either way. Those are all in Si, SiGe, SiC or SiO₂, and no other material's, passivant's or step's energy was checked. In 162 cases drawn at random, a wider search from another seed found a top over 0.1 eV lower in r²SCAN for 11, by up to 1.05 eV (65% of its barrier). In 124 cases, VASP's r²SCAN barrier on the same structures differed by 0.01 eV on average (0.9%).", "notes": ["In r²SCAN another route's end, with the products placed otherwise, lies 0.27 eV under this one's, so the barrier from there is that much higher."], "conventions": "The reaction energy is the end's less the start's. Each is this route's own local minimum, with the reactants or the products side by side, and their lowest form can lie well under it. Atoms keep their numbers in the clean stack, but for added ones and the site's own H, which follow those, and z runs across the layers. Each near atom is given in one periodic image, so a bond may cross the cell's edge. An IAO charge is an atom's charge in our DFT code's intrinsic atomic orbitals.", "bonds_in_HSE06": {"broken": ["C12–H283"], "formed": ["O237–H283"]}, "barrier_eV": {"HSE06": 2.62, "HISS": 2.76, "r²SCAN": 2.63, "RPBE": 2.51}, "reverse_barrier_eV": {"HSE06": 0.16, "HISS": 0.14, "r²SCAN": 0.17, "RPBE": 0.27}, "reaction_energy_eV": {"HSE06": 2.46, "HISS": 2.62, "r²SCAN": 2.46, "RPBE": 2.25}, "agreement_of_the_functionals": {"spread_of_the_barrier": "0.25 eV, or 10% of HSE06's barrier", "all_give_the_reaction_energy_one_sign": true}, "paths": {"HSE06": {"distance_along_it_angstrom": [0.0, 0.47, 1.05, 1.58, 2.2, 2.7, 3.18], "uncorrected_energy_eV": [0.0, 0.14, 1.49, 2.51, 2.63, 2.56, 2.48], "lengths_angstrom": {"C12–H283": [1.09, 1.1, 1.34, 1.95, 2.55, 3.04, 3.44], "O237–H283": [2.5, 2.17, 1.51, 1.06, 0.98, 0.98, 1.0]}}, "r²SCAN": {"distance_along_it_angstrom": [0.0, 0.45, 1.04, 1.59, 2.13, 2.68, 3.13], "uncorrected_energy_eV": [0.0, 0.12, 1.52, 2.53, 2.63, 2.54, 2.47], "lengths_angstrom": {"C12–H283": [1.09, 1.1, 1.36, 1.99, 2.52, 3.07, 3.44], "O237–H283": [2.49, 2.2, 1.53, 1.06, 0.99, 0.98, 1.0]}}}, "hydrogen's_vibrations_in_r²SCAN": {"moving_atoms_with_all_others_held": ["H283"], "harmonic_modes_per_cm": {"start": [948, 971, 2964], "top": ["54i", 1217, 3284], "end": [758, 1202, 2932]}, "zero_point_energy_to_add_eV": {"barrier": {"H": -0.024, "D": -0.017}, "reverse_barrier": {"H": -0.024, "D": -0.017}, "reaction_energy": {"H": 0.001, "D": 0.0}}}, "rates": {"about": "Estimates as (kT/h) exp(−barrier/kT), with any zero-point term above, and with no entropy or tunnelling. They are for atoms that already lie as at that end, so the supply of a reactant isn't in them. A barrier under 0.15 eV has none, nor has a path with no top between its ends, or an end that is held or that lies over a dip. The isotope ratio is from the harmonic partition functions of the modes above. An error of 0.1 eV is a factor of 18 at 125 °C, and of 6 at 400 °C.", "forward at 125 °C": {"log10_per_second": {"HSE06": -19.9, "HISS": -21.7, "r²SCAN": -20.1, "RPBE": -18.5}, "spread_in_decades": 3.2, "rate_over_that_with_D_for_every_moving_H": 1.3}, "forward at 400 °C": {"log10_per_second": {"HSE06": -6.3, "HISS": -7.3, "r²SCAN": -6.4, "RPBE": -5.5}, "spread_in_decades": 1.8, "rate_over_that_with_D_for_every_moving_H": 1.3}, "reverse at 125 °C": {"log10_per_second": {"RPBE": 9.8}, "rate_over_that_with_D_for_every_moving_H": 1.3}, "reverse at 400 °C": {"log10_per_second": {"RPBE": 11.3}, "rate_over_that_with_D_for_every_moving_H": 1.3}}, "electrons_in_HSE06": {"gap of 4H-SiC, eV": 3.13, "start": {"iao_charges": {"H283": 0.21, "C12": -1.0, "O237": -0.91}}, "top": {"iao_charges": {"H283": 0.43, "C12": -1.21, "O237": -0.73}, "localised orbitals over the valence edge of 4H-SiC": [{"eV": 0.63, "spin": "both", "filling": 1.0, "largest_shares": {"C12": 0.49}}]}, "end": {"iao_charges": {"H283": 0.43, "C12": -1.21, "O237": -0.74}, "localised orbitals over the valence edge of 4H-SiC": [{"eV": 0.87, "spin": "both", "filling": 1.0, "largest_shares": {"C12": 0.53}}]}}, "ends_in_HSE06": {"start": [{"atom": "H283", "bonds_angstrom": {"C12": 1.093}}, {"atom": "C12", "bonds_angstrom": {"H283": 1.093, "Si27": 1.859, "Si26": 1.867, "Si29": 1.868}, "bond_angles_degrees": [106.6, 106.7, 107.3, 111.2, 111.7, 112.9]}, {"atom": "O237", "bonds_angstrom": {"Si206": 1.598, "Si209": 1.612}, "bond_angles_degrees": [130.8]}], "end": [{"atom": "H283", "bonds_angstrom": {"O237": 0.996}}, {"atom": "C12", "bonds_angstrom": {"Si27": 1.787, "Si26": 1.796, "Si29": 1.804}, "bond_angles_degrees": [110.8, 111.1, 112.1]}, {"atom": "O237", "bonds_angstrom": {"H283": 0.996, "Si206": 1.709, "Si209": 1.737}, "bond_angles_degrees": [114.7, 119.6, 124.0]}]}, "near_atoms_in_HSE06_angstrom": {"start": {"H283": [1.05, 0.08, 1.28], "O237": [-1.04, -0.25, -0.06], "Si209": [-0.98, -1.8, 0.37], "Si206": [-1.92, 0.96, 0.51], "O228": [0.52, -2.18, -0.12], "O252": [1.1, 0.32, -2.19], "O266": [-1.21, 2.3, -0.02], "C12": [1.08, 0.07, 2.37], "O263": [1.38, 2.29, -0.56], "O233": [2.75, 0.29, -0.11], "Si210": [2.21, 1.16, -1.34], "C11": [-1.91, 0.81, 2.35], "Si27": [-0.19, 1.3, 2.95], "C8": [-1.06, -2.12, 2.22], "O273": [-2.27, -2.45, -0.36], "Si26": [0.65, -1.66, 2.92], "O251": [-3.42, 0.89, -0.05], "C5": [0.28, 2.98, 2.24], "Si197": [0.64, 0.4, -3.74], "Si29": [2.81, 0.58, 2.87], "C42": [-0.19, 1.29, 4.83], "C41": [0.65, -1.67, 4.81], "C44": [2.81, 0.57, 4.78]}, "top, those over 0.1 Å from the start": {"H283": [0.0, 0.0, 0.0], "Si209": [-0.98, -1.92, 0.43], "O273": [-2.31, -2.34, -0.35]}, "end, those over 0.1 Å from the start": {"H283": [-0.27, -0.01, -0.83], "O237": [-0.99, -0.24, -0.18], "O252": [0.95, 0.37, -2.1]}}, "other_routes_in_r²SCAN": ["Its top lies 0.09 eV over the given one's."], "run_times": ["r²SCAN relaxation in our DFT code (282 atoms): 48 s on 16 vCPUs (AMD EPYC).", "r²SCAN single point with a search for lower states in our DFT code, 4 runs (282 atoms): 100 to 797 s each on 16 vCPUs (AMD EPYC, Intel Xeon).", "sketches of the reaction's routes from a model of springs: 5 s on 2 vCPUs (AMD EPYC).", "searches for saddles and their ends with a learned potential, and not DFT (282 atoms): 15 s on one shared H100.", "r²SCAN single point in our DFT code, 3 runs (282 atoms): 37 to 80 s each on 16 vCPUs (AMD EPYC).", "r²SCAN relaxation of a reaction's end in our DFT code, 6 runs (282 atoms): 69 to 183 s each on 16 vCPUs (AMD EPYC, Intel Xeon).", "r²SCAN elastic band in our DFT code, 2 runs (282 atoms): 572 to 716 s each on 16 vCPUs (Intel Xeon, Intel Xeon 6975P-C).", "HSE06 relaxation in our DFT code (282 atoms): 221 s on 16 vCPUs (AMD EPYC).", "HSE06 single point with a search for lower states in our DFT code (282 atoms): 29 s on one H200.", "HSE06 relaxation of a reaction's end in our DFT code, 2 runs (282 atoms): 280 to 426 s each on 16 vCPUs (AMD EPYC 9755).", "HSE06 elastic band in our DFT code (282 atoms): 3,469 s on 32 vCPUs (Intel Xeon).", "HSE06 single point with a search for lower states in our DFT code, 3 runs (282 atoms): 572 to 1,136 s each on 32 vCPUs (AMD EPYC, Intel Xeon).", "HISS single point with a search for lower states in our DFT code, 3 runs (282 atoms): 499 to 991 s each on 32 vCPUs (AMD EPYC, Intel Xeon).", "HISS single point with a search for lower states in our DFT code (282 atoms): 53 s on one H200.", "RPBE single point with a search for lower states in our DFT code, 4 runs (282 atoms): 74 to 130 s each on 16 vCPUs (AMD EPYC, Intel Xeon).", "r²SCAN displacements of hydrogen in our DFT code, 3 runs (282 atoms): 126 to 178 s each on 16 vCPUs (AMD EPYC, Intel Xeon)."]}